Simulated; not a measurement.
{"formula": "Ca2PbF8", "space_group": "C2/m", "property": "refractive index and optical absorption", "method": {"name": "r²SCAN by independent particles, moved to HSE06's gap, without excitons, local fields, phonons or spin–orbit coupling", "program": "dft", "known_error": "In our tests on 54 crystals with direct gaps over 1.2 eV, it missed the refractive index measured below the gap by 3% on average, while Abbe numbers were about a quarter too high, and absorption near the edge was often only half the measured."}, "notes": ["If p, d or f levels of Pb form a band edge, spin–orbit coupling mixes them, which can brighten a weak or forbidden transition, though not one that parity forbids, and can shrink the spread between polarisations.", "The onsets rest on HSE06's gap, which is too narrow in such halides, and leave out excitons, which lower a real edge and so take back part of that error. In our tests on five, that gap lay from 1.5 eV under the measured edge of absorption to 0.3 above it.", "The remaining notes are on the crystal's structure and ground state.", "The gap of a halide in r²SCAN is typically 25 to 35% too narrow, by our tests."], "values": {"refractive_index_at_long_wavelengths": 1.52, "electronic_permittivity": 2.32, "refractive_index_at_589_nm": 1.54, "refractive_index_at_589_nm_by_polarisation": {"along b": 1.51, "nearly perpendicular to the ab plane": 1.53, "at 4° from a": 1.56}, "birefringence_at_long_wavelengths": 0.046, "birefringence_at_589_nm": 0.049, "abbe_number": 52, "onset_of_direct_absorption_at_1_per_μm_eV": 4.99, "onset_above_band_gap_eV": 0.21, "onset_of_direct_absorption_at_10_per_μm_eV": 6.16, "direct_absorption_at_589_nm_per_μm": 0, "efficiency_of_an_ideal_solar_cell_0.5_μm_thick_by_direct_absorption_percent": 0.0}, "structure": {"cell": {"a": 9.858, "b": 7.436, "c": 4.537, "beta": 108.37}, "sites": [["Ca", "4i", 0.3464, 0, 0.6422], ["Pb", "2a", 0, 0, 0], ["F", "4i", 0.1272, 0, 0.7239], ["F", "4i", 0.4133, 0, 0.1946], ["F", "8j", 0.144, 0.1916, 0.2586]], "relaxed_in": "r²SCAN", "starting_structure": "a calculated one from the Alexandria database"}, "ground_state": {"method": "r²SCAN", "program": "dft", "energy_above_hull_meV_per_atom": 30, "magnetic_order": "none"}, "notes_on_the_results": {"notes": ["Every transition is moved up by 1.38 eV, which makes the least direct gap 4.78 eV, as in HSE06. That is also its band gap.", "The transition across r²SCAN's least direct gap, at Γ, is weak: its Kane energy 2|p|²/m is 0.10 eV, as a mean over polarisations. That is summed over the 2 transitions within about 0.03 eV of the lowest. The first transition at that point whose mean Kane energy is 1 eV or more lies 1.93 eV higher.", "Some polarisation reaches 1 per μm at 4.87 eV, and at 5.10 eV all of them do, a spread of 0.23 eV. The first polarisation lies nearly perpendicular to the ab plane and the last along b, 90° apart.", "Up to 12 eV, the mean ε₂, smoothed by 0.1 eV, has peaks of 1.0 at 7.1 eV and 2.6 at 9.0 eV."]}, "run_times": {"this_property": ["HSE06 single point with band energies (11 atoms, 36 k-points, bands at 4 k-points): 12 s on 16 vCPUs (Intel Xeon).", "r²SCAN single point with independent-particle optics (11 atoms, 120 k-points, 60-point k-mesh for the optics, 90 bands, k·p interpolation between the k-points): 39 s on 4 vCPUs (Intel Xeon).", "r²SCAN single point with independent-particle optics (11 atoms, 120 k-points, 1 k-point for the optics, 29 empty bands): 15 s on 4 vCPUs (Intel Xeon).", "Together these used 6.8 vCPU-minutes."]}}